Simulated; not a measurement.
{"formula": "LaAg2In", "space_group": "Fm-3m", "property": "surface energy and work function", "of": {"face": "(1 1 1)", "terminations": ["La, with Ag at 1.04 Å beneath it as cut", "Ag, with In at 1.04 Å beneath it as cut"]}, "method": {"name": "r²SCAN on a slab", "program": "dft", "known_error": "In our r²SCAN tests, work functions were 0.2 eV too low on average and up to 0.7 (37 faces of 16 crystals), and five elements' mean surface energies within 21% of measurement; compounds' are untested."}, "notes": ["The surface stress is rough: in our test on one face of a metal, it went from 0.8 to 1.9 N/m with the mesh and the thickness.", "The cut breaks 17.8 La–Ag (3.12 Å), 13.4 Ag–Ag (3.60 Å), 13.4 La–In (3.60 Å) and 8.9 Ag–In (3.12 Å) bonds per nm², for the two new faces together.", "The slab's two sides differ, so its energy and stress are their means, and any pair of numbers is in the order of the terminations.", "The slab is bare and stoichiometric. A learned potential (PET-OMat) chose its cut and starting positions, from which r²SCAN relaxed it, with its middle held. A reconstruction may have been missed, and no other thickness was tried."], "caution": "Some of these results are doubtful; see the notes after them.", "structure": {"cell": {"a": 7.202}, "sites": [["La", "4a", 0, 0, 0], ["Ag", "8c", 0.25, 0.25, 0.25], ["In", "4b", 0.5, 0.5, 0.5]], "relaxed_in": "r²SCAN", "starting_structure": "a measured one from the Crystallography Open Database", "slab": {"atoms": 16, "thickness_A": 16.6, "surface_cell": {"a": 5.09, "b": 5.09, "gamma": 120.0}}}, "values": {"mean_surface_energy_J_per_m2": 0.97, "work_function_eV": [2.19, 3.89], "mean_tensile_surface_stress_averaged_over_directions_N_per_m": 2.2, "outer_atoms_move_out_from_slab_middle_A": [{"La": -0.14}, {"Ag": -0.17}]}, "ground_state": {"method": "r²SCAN", "program": "dft", "energy_above_hull_meV_per_atom": 15, "magnetic_order": "none"}, "notes_on_the_results": {"notes": ["Relaxing moves Ag atoms by up to 1.2 Å, so the values are of a face that has rearranged, and may no longer end as it was cut.", "Another cut of this face gives 1.03 J/m², as the mean of its two sides."]}, "run_times": {"this_property": ["The learned potential PET-OMat, first guess at the structure, which DFT may not use (4 atoms): 9 s on 4 vCPUs (AMD EPYC).", "The learned potential PET-OMat, screening and relaxations of candidate slabs, 3 runs (at most 112 atoms): from 25 s (1 face) to 78 s (8 faces) on 16 vCPUs, summing to 2.3 min.", "r²SCAN relaxation in a fixed cell, 5 runs (cell with vacuum): from 21 s (16 atoms, 64 k-points, 4 steps) to 98 s (32 atoms, 40 k-points, 5 steps) on 16 vCPUs (AMD EPYC), summing to 4.6 min.", "r²SCAN single point, 6 runs: from 20 s (16 atoms, 121 k-points, cell with vacuum) to 88 s (32 atoms, 77 k-points, cell with vacuum) on 16 vCPUs (AMD EPYC), summing to 4.4 min.", "r²SCAN single point, 4 runs: from 39 s (4 atoms, 2,178 k-points) to 77 s (4 atoms, 2,288 k-points) on 4 vCPUs (AMD EPYC), summing to 3.7 min.", "Together these used 3.3 vCPU-hours.", "These runs were for 5 cuts of its faces together."]}}